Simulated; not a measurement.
{"formula": "RaPdF6", "space_group": "R-3m", "property": "relaxed structure and formation energy", "method": {"name": "r²SCAN", "program": "dft", "known_error": "On oxides and halides in our tests, it missed measured formation enthalpies by 0.07 eV per atom and volumes by 1% on average."}, "notes": ["A learned potential took the relaxation's first steps, and DFT finished it. No distortion of lower symmetry was looked for, except any that an order of spins or orbitals brings, so the crystal may be unstable against one.", "The values with spin–orbit coupling rest on a further run, with no atom moved. All the others leave it out.", "The hull is built from a list of measured and predicted phases of these elements, in the same method. Most of those were relaxed by a learned potential and then loosely by DFT, which in a few left the potential's cell as it was.", "In our tests the cohesive energies of 22 transition metals missed by 0.4 eV per atom on average, and a compound carries its elements' errors in proportion.", "The formation energy is relative to bcc Ra, fcc Pd (ferromagnetic in r²SCAN, unlike the real metal; the moments lower that metal by about 10 meV per Pd atom) and F₂ molecules.", "Rough estimates, from structures that learned potentials relaxed, put some other structures of this formula higher, and DFT didn't calculate them.", "Nearly all the compounds of Ra from which the hull is built are copies of like elements' compounds, so a missing competing phase is likelier than usual.", "Radium has no stable isotope, so this crystal is radioactive.", "In our tests on compounds of Rh, Ir, Pd, Pt or Au with oxygen or a halogen, the gap in r²SCAN was typically 30 to 50% narrower than HSE06's, which may itself be too wide."], "structure": {"cell": {"a": 7.601, "c": 7.336}, "sites": [["Ra", "3a", 0, 0, 0], ["Pd", "3b", 0, 0, 0.5], ["F", "18h", 0.1154, 0.8846, 0.6591]], "relaxed_in": "r²SCAN", "before_relaxation": {"source": "a guess, made by putting other elements into another crystal's structure, with its cell estimated from like compounds, by learned potentials and a fit to DFT's volumes", "space_group": "R-3m", "cell": {"a": 7.595, "c": 7.241}, "sites": [["Ra", "3a", 0, 0, 0], ["Pd", "3b", 0, 0, 0.5], ["F", "18h", 0.1169, 0.8831, 0.6668]]}}, "values": {"formation_energy_eV_per_atom": -2.595, "energy_above_hull_meV_per_atom": 0, "cohesive_energy_eV_per_atom": 3.95, "band_gap_eV": 2.58, "gap_is_direct": false, "least_direct_gap_eV": 2.59, "density_g_per_cm3": 6.06, "volume_Å3_per_atom": 15.29, "magnetic_order": "none", "formation_energy_with_spin_orbit_eV_per_atom": -2.596, "band_gap_with_spin_orbit_eV": 2.56, "least_direct_gap_with_spin_orbit_eV": 2.59, "dimensions_of_bonding": 3, "is_polar": false, "nearest_neighbours_Å": {"Pd–F": 1.92, "Ra–F": 2.87}, "neighbours": {"Ra": "12 F (6 at 2.87 and 6 at 2.93 Å)", "Pd": "6 F at 1.92 Å [PdF₆ octahedron, angles 87 to 93°]", "F": "1 Pd at 1.92 Å and 2 Ra at 2.87 and 2.93 Å"}, "shortest_distances_of_other_pairs_Å": {"Ra–Pd": 3.67}, "lowest_mixture_of_other_formulas": [{"formula": "PdF4", "space_group": "I4_1md", "share_of_atoms": 0.625, "formation_energy_eV_per_atom": -1.362, "structure_is_from": "the Materials Project"}, {"formula": "RaF2", "space_group": "Fm-3m", "share_of_atoms": 0.375, "formation_energy_eV_per_atom": -4.072}], "energy_above_that_mixture_meV_per_atom": -216}, "notes_on_the_results": {"notes": ["Through its 12 F, Ra shares faces with 2 Pd, edges with 6 Ra, and corners with 6 Pd. Through its 6 F, Pd shares faces with 2 Ra, and corners with 6 Ra.", "The relaxed crystal is itself among the listed phases, one built by analogy with a form of BaNiF₆.", "No moments survive from a start with parallel spins.", "The band gap is indirect, from the zone-boundary point k = (0.5, 0.5, 0) to Γ. The least direct gap lies at the zone-boundary point k = (0.5, 0.5, 0). Here k is in the reciprocal axes of the conventional cell."]}, "run_times": {"relaxation_and_ground_state": ["The learned potential PET-MAD, first guess at the structure, which DFT may not use (8 atoms): 11 s on 4 vCPUs (AMD EPYC).", "r²SCAN single point, 3 runs (8 atoms): from 7 s (54 k-points) to 21 s (100 k-points, spin-polarised) on 4 vCPUs (Intel Xeon), summing to 41 s.", "r²SCAN relaxation (8 atoms, 100 k-points, 6 steps): 32 s on 4 vCPUs (Intel Xeon).", "r²SCAN single point with band energies, 2 runs (8 atoms, 108 k-points): 8 s (bands at 9 k-points) and 13 s (bands at 65 k-points) on 4 vCPUs (Intel Xeon).", "r²SCAN+SOC single point with band energies (8 atoms, 54 k-points, bands at 9 k-points): 34 s on 4 vCPUs (Intel Xeon).", "Together these used 9.3 vCPU-minutes."]}}